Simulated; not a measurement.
{"formula": "HfZr3O8", "space_group": "P-1", "property": "quasiparticle band gap", "method": {"name": "G₀W₀ from r²SCAN, without phonons or spin–orbit coupling, but for the values that name the coupling", "program": "dft", "known_error": "In our tests on 47 oxides of early transition metals, G₀W₀ from r²SCAN was nearly always too wide: by 0.3 eV on average against ten band gaps, and by 1.2 against 37 edges of absorption. With Ti, V or Cr that is probably partly because our basis is incomplete."}, "notes": ["For the gap with spin–orbit coupling, each band edge is moved as the coupling moves it in r²SCAN.", "Excitons absorb light below this gap: by some tens of meV in a covalent semiconductor, by up to several tenths of an eV in an oxide, and by 1 to 4 eV where molecular ions or separate groups, such as NO₂⁻ or VO₄³⁻, hold them.", "The DFT code gives the quasiparticle levels, and our own scripts extrapolate them in plane waves and k-points and interpolate them onto a denser mesh of k-points.", "Coordinates of k are in the reciprocal axes of the conventional cell."], "structure": {"cell": {"a": 5.144, "b": 5.322, "c": 10.43, "alpha": 89.94, "beta": 89.92, "gamma": 80.59}, "sites": [["Hf", "2i", 0.2236, 0.2091, 0.2291], ["Zr", "2i", 0.2233, 0.2091, 0.7292], ["Zr", "2i", 0.2245, 0.7098, 0.021], ["Zr", "2i", 0.224, 0.7095, 0.5214], ["O", "2i", 0.0488, 0.9766, 0.8782], ["O", "2i", 0.0497, 0.4786, 0.8709], ["O", "2i", 0.052, 0.9795, 0.3781], ["O", "2i", 0.0527, 0.4774, 0.3706], ["O", "2i", 0.4295, 0.3435, 0.583], ["O", "2i", 0.4305, 0.3447, 0.0842], ["O", "2i", 0.4308, 0.8467, 0.1667], ["O", "2i", 0.4322, 0.8427, 0.6669]], "relaxed_in": "r²SCAN", "starting_structure": "an ordered model of a disordered alloy, made by putting other elements into a structure from the Materials Project or the Crystallography Open Database and relaxing it with the learned potential PET-OMat"}, "values": {"band_gap_eV": 5.69, "gap_type": "indirect, but nearly direct", "valence_top_at": "Γ", "conduction_bottom_at": "zone-boundary point k = (0.5, 0, 0)", "least_direct_gap_eV": 5.75, "least_direct_gap_at": "near k = (0.47, −0.15, 0.01)", "numerical_error_eV": 0.09, "quasiparticle_weight_at_valence_top": 0.77, "quasiparticle_weight_at_conduction_bottom": 0.82, "gap_between_the_same_states_in_r²SCAN_eV": 4.23, "gap_between_the_same_states_with_bare_exchange_eV": 14.6, "band_gap_with_spin_orbit_eV": 5.69, "least_direct_gap_with_spin_orbit_eV": 5.75}, "ground_state": {"method": "r²SCAN", "program": "dft", "energy_above_hull_meV_per_atom": 0, "band_gap_eV": 4.23, "band_gap_with_spin_orbit_eV": 4.23, "magnetic_order": "none"}, "notes_on_the_results": {"notes": ["Other k-points, in another valley or along a flat band, lie so near an edge in energy that whether the gap is direct is too close to tell. Taken at face value, the valence band is 0.04 eV lower at a point near k = (0.25, 0, 0) than at Γ, and the conduction band is 0.04 eV higher at a point near k = (0.43, −0.23, 0.07) than at the zone-boundary point k = (0.5, 0, 0).", "On 18 k-points, with the screening and the empty bands cut off at 100 eV, G₀W₀'s gap is an unconverged 5.35 eV. Extrapolating the mesh, from 8 and 18 points, changes that by 0.00 eV. Extrapolating the basis, by runs with harder PAW files and cutoffs of up to 260 eV on a coarser mesh, and by a remainder that is fitted to higher cutoffs in small cells, changes it by +0.35 eV. The numerical error is about ±0.09 eV, mostly from the basis.", "Spin–orbit coupling changes r²SCAN's gap by under 0.02 eV."]}, "run_times": {"this_property": ["G₀W₀@r²SCAN quasiparticle energies with their ground state, 3 runs (24 atoms): from 43 s (4 k-points, 750 bands, 100 eV screening cutoff) to 79 s (8 k-points, 750 bands, 100 eV screening cutoff) on 4 vCPUs (AMD EPYC), summing to 3.3 min.", "G₀W₀@r²SCAN quasiparticle energies with their ground state, 2 runs (24 atoms): 47 s (18 k-points, 750 bands, 100 eV screening cutoff) and 53 s (4 k-points, 1,466 bands, 165 eV screening cutoff) on 16 vCPUs (AMD EPYC).", "G₀W₀@r²SCAN quasiparticle energies with their ground state (24 atoms, 4 k-points, 2,791 bands, 260 eV screening cutoff): 3.0 min on 60 vCPUs (Intel Xeon).", "r²SCAN single point with band energies (24 atoms, 40 k-points, bands at 10 k-points): 9 s on 16 vCPUs (AMD EPYC).", "r²SCAN single point with band energies (24 atoms, 40 k-points, bands at 1 k-point): 22 s on 4 vCPUs (AMD EPYC).", "r²SCAN+SOC single point with band energies (24 atoms, 40 k-points, with a search for the band edges over many further k-points): 28 s on 16 vCPUs (AMD EPYC).", "Together these used 3.8 vCPU-hours."]}}